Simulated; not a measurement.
{"property": "core-level binding energies and their shifts (XPS)", "surface": "bare monoclinic HfO₂(-111)", "species": "SiH2(NHtBu)2 (bis(tert-butylamino)silane), adsorbed whole. 2 of its N are each bonded to 1 Hf of the surface; its Si is bonded to 1 O of the surface; 1 of its H is bonded to 1 Hf of the surface. It donates 1 hydrogen bond.", "structure_from": "r²SCAN+rVV10 in our DFT code relaxed it, after a search with a learned potential. It's the lowest structure found in which the adsorbate stays whole, but the search also met a lower product of a reaction. In that functional it lies at -2.51 eV from the clean slab and the free adsorbate.", "series": ["Core levels after adsorption of the disubstituted silanes, SiH2X2, on bare monoclinic HfO₂(-111), changing the group X", "Core levels after adsorption of SiH2(NHtBu)2 on bare oxides, changing the oxide", "Core levels after adsorption of SiH2(NHtBu)2 on monoclinic HfO₂(-111), changing how the surface is ended"], "slab": "The slab was cut from the bulk crystal, with 3 trilayers, of which the lowest is held. Its back is bare and relaxed. Here its cell has 72 O, 36 Hf, Si, 22 H, 8 C and 2 N in all, on 1.31 nm², which makes 0.76 of the added species per nm².", "definition": "A binding energy is the energy that takes one electron out of that atom's core shell, with the other electrons relaxed and the nuclei held, as in the main line of an X-ray photoelectron spectrum (XPS). It counts from the clean face's vacuum level, with the substrate's own lines held where they are on the clean face, as spectra are aligned in practice. A measured spectrum counts from the sample's Fermi level, and so lies several eV lower, so it's the distances between the lines here, the substrate's included, that compare with one. A shift is this line less the other, so that a positive one is a higher binding energy. Its initial-state part is the change in the depth of the shell's Kohn–Sham level without a hole, and its final-state part is the rest, which is negative where the hole is better screened. Satellites, multiplets and vibrations are left out.", "method": "Plane-wave PAW DFT in VASP 6.6.1, in r²SCAN, HSE06 and PBEsol, all on that one structure, with a cutoff of 450 eV, real-space projectors, Gaussian smearing of 0.05 eV, the Γ point, and the Coulomb kernel cut off across the vacuum. The PAW files are O, Hf_sv_GW, Si_GW, H, C and N_GW. Each energy is the difference of two self-consistent total energies, with and without the hole (ΔSCF). The hole is spherical and has no spin, and the rest of the core is frozen. The runs have no spin. The electron leaves the slab. Our own classical correction turns the thin slab, with a hole in every cell, into a thick solid with one hole. It treats the hole as a charge in a layered dielectric (after Komsa and Pasquarello, Phys. Rev. Lett. 110, 095505, 2013), whose permittivity is the slab's own answer to a field in r²SCAN. With a hole the bands' fillings are held, with few or no empty bands, so VASP's warnings of too few bands and of their order are expected. The energy is minimised until a step gains under 3 meV, or for at most 16 steps (twice, if those still gain over 30), in PBEsol from the ground state's orbitals, and then in each other functional from the last one's. That aims at the state which grows out of the ground state, though where the hole pulls an empty level down, electrons can drift into it. Charges are Bader's, from critic2, and count the hole's own. They're only a rough guide to a shift, since a hole makes its atom's basin swell, and the border between two atoms of one element moves easily. So a species' gain of Bader electrons overstates what the hole draws from the slab, most of all where its atom is bonded to the surface. A bond here is a distance within about 0.4 Å of the sum of two covalent radii.", "scale": "The calculation gives only differences, so each functional is made to match one measured line of each element, which no shift depends on: Si 2p3/2 at 107.1 eV in SiH4 gas (our estimate from the 107.3 eV that Ozaki et al., 2016 give for Si 2p, which we take for the doublet's centre); N 1s at 405.52 eV in NH3 gas (as given by Jana and Herbert, 2023); C 1s at 290.84 eV in CH4 gas (as given by Wang and Chong, 2025); Hf 4f7/2 at 14.2 eV from the Fermi level in hafnium (as given by the X-Ray Data Booklet), with HSE06 made to match r²SCAN on HfCl4 gas instead; O 1s at 539.9 eV in H2O gas (as given by Ozaki et al., 2016). ", "known_errors": "Our lab check was on OH, water and small molecules on oxides, half of them on TiO₂. r²SCAN missed 14 measured shifts between two lines of one element in one sample by 0.30 eV on average, or 11% of their mean size (HSE06 by 0.31 eV and PBEsol by 0.29 eV), and by 1.1 at most, and had the right sign in 14 of the 14 of 0.2 eV or more. It missed 4 distances between lines of unlike elements by 0.34 eV on average, or 0.16% (HSE06 by 0.26 eV and PBEsol by 0.53 eV), and by 0.5 at most. That met our own marks. It had no case like this one, with such a species on this sort of substrate, so these values' errors may be larger. A transition metal's own line in a compound is less sure: r²SCAN missed 6 measured shifts of Ti, Cr, Fe and Co between gases by 0.45 eV on average, or 18% (HSE06 by 0.30 eV). The scale of Hf is set in a metallic crystal, and carries over to other materials less well. On such scales r²SCAN's binding energies of gases were off from measurements by -0.1 to +0.1 eV for Sn, -1.2 to -0.3 eV for Ti, -1.1 to -0.3 eV for Cr, +0.3 to +0.4 eV for Fe and +0.2 to +0.9 eV for Co (at most 0.3%), and no other element was tested. A distance between such a line and another element's has that error too, and shifts between like compounds should be surer. On the molecules by which we chose the PAW files, r²SCAN's shifts differed on average from those of all-electron PySCF, whose whole core relaxes, by 0.18 eV for Si (7%; 6 molecules; 0.11 eV in the final-state part alone), 0.04 eV for N (1%; 8 molecules; 0.02 eV in the final-state part alone), 0.05 eV for C (1%; 10 molecules; 0.03 eV in the final-state part alone), 0.04 eV for Hf (2%; 3 molecules; 0.25 eV in the final-state part alone) and 0.03 eV for O (2%; 8 molecules; 0.05 eV in the final-state part alone). In tests on a few insulators and semiconductors, a line moved by 0.03 eV on average and 0.16 at most with the holes twice as far apart, at the same coverage (21 holes, in PBEsol); by 0.03 eV on average and 0.10 at most with a thicker slab (9 holes, in PBEsol); by 0.01 eV on average and 0.08 at most with a finer k-mesh (15 holes, in PBEsol); by 0.03 eV on average and 0.13 at most with a cutoff of 600 eV and exact projectors (9 holes, in r²SCAN). Between our thin slabs of one compound, the distance of the substrate's own lines from each other varies by up to about 0.4 eV (0.7 in SrTiO₃). No shift of a surface species from a free molecule was checked against measurements, and such a one also has the error of the face's vacuum level. The lines are for this coverage, and include the field of the species in the other cells. In three PBEsol tests outside metals, a quarter of the coverage moved a line by 0.14 to 0.37 eV, or 14 to 27% of the species' change to the vacuum level. A line also depends on its structure: bonds 0.02 Å shorter moved one molecule's Hf 4f by 0.22 eV.", "substrate": {"about": "Its own lines are of a hole on one atom near the clean slab's middle, which is only 4 Å under its outermost atoms, moved by their initial-state shifts to the mean of that element's atoms there.", "binding_energy_eV": {"Hf 4f7/2": {"r²SCAN": 21.57, "HSE06": 21.54, "PBEsol": 21.24}, "O 1s": {"r²SCAN": 535.48, "HSE06": 535.48, "PBEsol": 535.65}}, "standard_deviation_of_those_atoms'_levels_in_r²SCAN_eV": {"Hf": 0.1, "O": 0.33}, "electronic_permittivity_in_the_slab's_middle_in_r²SCAN": 4.5, "change_of_the_vacuum_level_from_the_clean_face's_in_r²SCAN_eV": -0.74}, "lines": [{"line": "Si 2p3/2", "atom": "Si1", "which_is": "Si in SiH2(NHtBu)2, bonded to 2 H and 2 N, and to O of the surface", "atoms_like_it_with_itself": 1, "bond_lengths_ang": {"H": [1.49, 1.68], "N": [1.79, 1.85], "surface O": [1.74]}, "height_over_the_clean_face's_outermost_heavy_atom_ang": 1.2, "binding_energy_eV": {"r²SCAN": 106.81, "HSE06": 106.9, "PBEsol": 106.68}, "shifts": [{"from": "free SiH2(NHtBu)2's Si bonded to 2 H and 2 N", "eV": {"r²SCAN": 0.54, "HSE06": 0.59, "PBEsol": 0.47}, "initial-state_part_in_r²SCAN_eV": 1.96, "final-state_part_in_r²SCAN_eV": -1.42}], "in_r²SCAN": {"bader_charge_without_and_with_the_hole_e": [2.92, 2.51], "species'_gain_of_bader_electrons_with_the_hole": 0.32, "correction_for_the_hole's_images_already_included_eV": 2.61}}, {"line": "N 1s", "atom": "N2", "which_is": "N in SiH2(NHtBu)2, bonded to H, C and Si, and to Hf of the surface", "atoms_like_it_with_itself": 2, "bond_lengths_ang": {"H": [1.03], "C": [1.5], "Si": [1.85], "surface Hf": [2.42]}, "hydrogen_bonds": ["donated to O, 2.24 Å from the H"], "height_over_the_clean_face's_outermost_heavy_atom_ang": 1.2, "binding_energy_eV": {"r²SCAN": 403.39, "HSE06": 403.47, "PBEsol": 403.49}, "shifts": [{"from": "free SiH2(NHtBu)2's N bonded to H, C and Si", "eV": {"r²SCAN": -0.17, "HSE06": -0.09, "PBEsol": -0.17}, "initial-state_part_in_r²SCAN_eV": 1.28, "final-state_part_in_r²SCAN_eV": -1.45}], "in_r²SCAN": {"bader_charge_without_and_with_the_hole_e": [-1.54, -1.38], "species'_gain_of_bader_electrons_with_the_hole": 0.2, "range_of_the_like_atoms'_initial-state_shifts_from_this_one_eV": [0.0, 0.34], "correction_for_the_hole's_images_already_included_eV": 2.63}}, {"line": "C 1s", "atom": "C3", "which_is": "C in SiH2(NHtBu)2, bonded to N and 3 C", "atoms_like_it_with_itself": 2, "bond_lengths_ang": {"N": [1.5], "C": [1.52, 1.53, 1.53]}, "height_over_the_clean_face's_outermost_heavy_atom_ang": 2.4, "binding_energy_eV": {"r²SCAN": 291.2, "HSE06": 291.29, "PBEsol": 291.28}, "shifts": [{"from": "free SiH2(NHtBu)2's C bonded to N and 3 C", "eV": {"r²SCAN": -0.21, "HSE06": -0.18, "PBEsol": -0.23}, "initial-state_part_in_r²SCAN_eV": 0.84, "final-state_part_in_r²SCAN_eV": -1.05}], "in_r²SCAN": {"bader_charge_without_and_with_the_hole_e": [0.39, -0.71], "species'_gain_of_bader_electrons_with_the_hole": 0.15, "range_of_the_like_atoms'_initial-state_shifts_from_this_one_eV": [0.0, 0.09], "correction_for_the_hole's_images_already_included_eV": 2.77}}, {"line": "C 1s", "atom": "C4", "which_is": "C in SiH2(NHtBu)2, bonded to 3 H and C", "atoms_like_it_with_itself": 6, "bond_lengths_ang": {"H": [1.09, 1.09, 1.09], "C": [1.53]}, "height_over_the_clean_face's_outermost_heavy_atom_ang": 2.6, "binding_energy_eV": {"r²SCAN": 289.94, "HSE06": 289.98, "PBEsol": 289.94}, "shifts": [{"from": "free SiH2(NHtBu)2's C bonded to 3 H and C", "eV": {"r²SCAN": -0.22, "HSE06": -0.19, "PBEsol": -0.24}, "initial-state_part_in_r²SCAN_eV": 0.76, "final-state_part_in_r²SCAN_eV": -0.98}], "in_r²SCAN": {"bader_charge_without_and_with_the_hole_e": [-0.01, -1.09], "species'_gain_of_bader_electrons_with_the_hole": 0.12, "range_of_the_like_atoms'_initial-state_shifts_from_this_one_eV": [-0.24, 0.13], "correction_for_the_hole's_images_already_included_eV": 2.8}}, {"line": "Hf 4f7/2", "atom": "Hf5", "which_is": "surface Hf bonded to 6 O, and to N of the species", "atoms_like_it_with_itself": 2, "bond_lengths_ang": {"O": [2.02, 2.04, 2.05, 2.21, 2.26, 2.36], "species N": [2.5]}, "height_over_the_clean_face's_outermost_heavy_atom_ang": -0.8, "binding_energy_eV": {"r²SCAN": 21.53, "HSE06": 21.52, "PBEsol": 21.2}, "shifts": [{"from": "the substrate's own line", "eV": {"r²SCAN": -0.04, "HSE06": -0.02, "PBEsol": -0.04}, "initial-state_part_in_r²SCAN_eV": -0.08, "final-state_part_in_r²SCAN_eV": 0.04}], "in_r²SCAN": {"bader_charge_without_and_with_the_hole_e": [2.62, 2.74], "range_of_the_like_atoms'_initial-state_shifts_from_this_one_eV": [0.0, 0.12], "correction_for_the_hole's_images_already_included_eV": 2.4}}, {"line": "O 1s", "atom": "O6", "which_is": "surface O bonded to 3 Hf, and to Si of the species", "atoms_like_it_with_itself": 1, "bond_lengths_ang": {"Hf": [2.21, 2.26, 2.36], "species Si": [1.74]}, "height_over_the_clean_face's_outermost_heavy_atom_ang": -0.5, "binding_energy_eV": {"r²SCAN": 536.26, "HSE06": 536.26, "PBEsol": 536.37}, "shifts": [{"from": "the substrate's own line", "eV": {"r²SCAN": 0.77, "HSE06": 0.78, "PBEsol": 0.72}, "initial-state_part_in_r²SCAN_eV": 0.43, "final-state_part_in_r²SCAN_eV": 0.34}], "in_r²SCAN": {"bader_charge_without_and_with_the_hole_e": [-1.49, -0.91], "correction_for_the_hole's_images_already_included_eV": 2.45}}, {"line": "Hf 4f7/2", "atom": "Hf7", "which_is": "surface Hf bonded to 6 O and H", "atoms_like_it_with_itself": 1, "bond_lengths_ang": {"O": [2.03, 2.11, 2.12, 2.13, 2.15, 2.21], "H": [2.06]}, "height_over_the_clean_face's_outermost_heavy_atom_ang": -1.4, "binding_energy_eV": {"r²SCAN": 21.61, "HSE06": 21.6, "PBEsol": 21.27}, "shifts": [{"from": "the substrate's own line", "eV": {"r²SCAN": 0.05, "HSE06": 0.06, "PBEsol": 0.03}, "initial-state_part_in_r²SCAN_eV": 0.03, "final-state_part_in_r²SCAN_eV": 0.02}], "in_r²SCAN": {"bader_charge_without_and_with_the_hole_e": [2.6, 2.71], "correction_for_the_hole's_images_already_included_eV": 2.36}}], "agreement_of_the_functionals": {"shifts_whose_sign_they_agree_on": 4, "shifts_whose_sign_they_disagree_on": 0, "other_shifts_within_0.1_eV_of_zero_in_one_or_more": 3, "their_mean_span": "0.06 eV, or 21% of the shifts' mean size"}, "clean_face's_top_atoms'_binding_energies_in_r²SCAN_eV": ["O bonded to 2 Hf, 0.0 Å deep: 534.35", "Hf bonded to 6 O, 1.4 Å deep: 21.67", "O bonded to 3 Hf, 0.5 Å deep: 535.17", "Hf bonded to 7 O, 1.4 Å deep: 21.33", "O bonded to 4 Hf, 2.2 Å deep: 535.37", "O bonded to 3 Hf, 1.0 Å deep: 535.04", "O bonded to 3 Hf, 2.5 Å deep: 535.28"], "structure": {"about": "In Å, with z along the outward normal. The atoms with lines are numbered, and the rest of the species and the slab's nearest atoms follow.", "cell_ang": [[11.87, 0.0, 0.0], [-4.945, 11.033, 0.0], [0.0, 0.0, 24.0]], "atoms": ["Si1 0.00 0.00 0.00", "N2 1.27 -1.34 0.01", "C3 1.69 -2.16 1.19", "C4 1.15 3.77 1.40", "Hf5 1.45 2.06 -1.99", "O6 0.30 0.02 -1.71", "Hf7 -1.70 0.50 -2.54", "H -1.49 0.59 -0.50", "H -0.77 -0.52 1.16", "C 2.00 -1.25 2.38", "C 0.60 -3.15 1.55", "C 2.98 -2.91 0.82", "H 2.38 -1.84 3.22", "H 2.75 -0.50 2.12", "H 1.09 -0.74 2.71", "H 0.38 -3.81 0.71", "H 0.92 -3.76 2.40", "H -0.33 -2.64 1.82", "H 2.79 -3.67 0.06", "H 3.38 -3.42 1.70", "H 3.75 -2.21 0.48", "H 2.11 -0.85 -0.33", "C -1.18 2.85 1.24", "C 0.29 2.51 1.45", "C 0.46 1.87 2.83", "N 0.77 1.57 0.37", "H -1.35 3.34 0.28", "H -1.81 1.97 1.31", "H -1.50 3.55 2.01", "H -0.16 0.98 2.93", "H 1.50 1.60 3.01", "H 0.15 2.58 3.60", "H 0.98 4.31 0.47", "H 2.22 3.52 1.47", "H 0.91 4.43 2.23", "H 1.76 1.37 0.56", "O 2.98 1.04 -1.16", "O -3.62 -0.06 -2.20", "O 2.73 3.66 -2.03", "O 2.34 1.21 -3.63", "O -0.42 2.02 -3.25", "O -2.82 2.28 -2.39", "O -1.20 -1.52 -3.04", "O -2.04 0.38 -4.66", "O 0.28 3.91 -1.67", "Hf 0.85 -2.10 -2.25", "O 2.85 -1.44 -2.39", "O 2.05 -3.79 -2.18", "O -2.65 4.73 -1.19", "O -0.39 -3.62 -1.61", "Hf -1.58 3.93 -2.64", "Hf 3.97 -3.20 -2.65", "Hf 1.48 5.43 -2.36", "Hf 4.01 0.25 -2.64", "Hf -4.19 5.57 -2.09", "O 5.82 -3.61 -1.73", "Hf -4.83 1.69 -2.36", "Hf -0.87 -1.46 -5.16", "Hf -0.72 1.98 -5.43", "O 0.39 0.14 -5.35"]}, "run_times": ["the ground state of a slab in VASP, in PBEsol and then r²SCAN and then HSE06, with its answer to a field (141 atoms): 4,180 s on 16 vCPUs (AMD EPYC).", "a core hole of a slab in VASP, in PBEsol and then r²SCAN and then HSE06, 7 runs (141 atoms): 1,926 to 2,693 s each on 16 vCPUs (AMD EPYC, Intel Xeon)."]}